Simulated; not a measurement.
{"formula": "BaCaPdGa", "space_group": "R3m", "property": "magnetic ground state among collinear orders", "method": {"name": "r²SCAN+rVV10", "program": "dft", "known_error": "On metals with no moment on V to Ni or in an f shell in our tests, it told rightly whether a magnet has a net moment or is an antiferromagnet in 4 of 7, gave moments to 7 of 18 that have no magnetic order, and made weak magnets' moments several times too large. Its competing phases and elements may have used any of our builds. Put on one zero, their energies agreed within 0.13 meV per atom in nine of ten, but about one magnetic run in fifty ended in another state."}, "notes": ["The moments are spins alone, and a site's is that within a sphere whose radius is about 0.4 of its atom's shortest bond.", "The polarisation is averaged over about 0.1 eV, and is negative since it favours the spin of the negative moments."], "caution": "Some of these results are doubtful; see the notes after them.", "values": {"magnetic_order": "ferrimagnetic", "kind_of_order_is_decided_in_this_method": true, "net_moment_μB_per_formula_unit": 0.01, "magnetisation_T": 0.001, "site_moments_μB": {"Pd": 0.07, "Ga": 0.05}, "spin_polarisation_at_fermi_level_percent": -27, "list_of_orders": [{"order": "parallel spins", "energy_meV_per_magnetic_atom": 0}, {"order": "no moments", "energy_meV_per_magnetic_atom": 16.6}]}, "structure": {"cell": {"a": 4.432, "c": 23.188}, "sites": [["Ba", "3a", 0, 0, 0], ["Ca", "3a", 0, 0, 0.1709], ["Pd", "3a", 0, 0, 0.4282], ["Ga", "3a", 0, 0, 0.7634]], "relaxed_in": "r²SCAN+rVV10", "starting_structure": "a calculated one from the Alexandria database"}, "ground_state": {"method": "r²SCAN+rVV10", "program": "dft", "energy_above_hull_meV_per_atom": 93}, "notes_on_the_results": {"notes": ["By their coarse meshes of k-points, the list's energies can be several meV off.", "The sites' moments are largely cancelled by an opposed spin that is spread over the other atoms and between them. DFT often gives a metal weak moments that the real one lacks, so this one's may not be real.", "This is the lowest state found from two collinear starts. The list's distances and energies, per Pd, are from rougher runs with fewer k-points, on the structure relaxed from parallel spins. With the two compared states relaxed and with the full k-points, the best other state whose large spins aren't parallel lies 18.2 meV per Pd higher."]}}